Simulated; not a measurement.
{"formula": "Y2Ti2O7", "space_group": "Fd-3m", "property": "thermal expansion", "method": {"name": "the quasi-harmonic approximation to first order (Grüneisen's relation), by finite displacements in r²SCAN", "program": "The DFT code for the forces and stresses, with our own scripts for the phonons and their sums", "known_error": "In our test of r²SCAN on 31 insulators without moments, mostly simple and all bonded in three dimensions, which left out unsettled results, the mean coefficient near 300 K was typically 9% from the measured one, and nine in ten were within 20%."}, "notes": ["The remaining notes are on the crystal's structure and ground state.", "A real form can lie above another if it is made at high pressure or temperature. DFT can also misrank two forms, as r²SCAN puts rutile above anatase, and hcp Co above bcc.", "In a wide-gap oxide of Ti, V, Nb, Ta, Mo or W, the gap in r²SCAN is typically 0 to 15% below the measured edge of absorption, by our tests."], "caution": "Some of these results are doubtful; see the notes after them.", "values": {"mean_linear_expansion_at_300_K_1e-6_per_K": null}, "structure": {"origin_choice": 2, "cell": {"a": 10.095}, "sites": [["Y", "16c", 0, 0, 0], ["Ti", "16d", 0.5, 0.5, 0.5], ["O", "8a", 0.125, 0.125, 0.125], ["O", "48f", 0.4204, 0.125, 0.125]], "relaxed_in": "r²SCAN", "starting_structure": "a measured one from the Crystallography Open Database"}, "ground_state": {"method": "r²SCAN", "program": "dft", "energy_above_hull_meV_per_atom": 9, "magnetic_order": "none"}, "notes_on_the_results": {"notes": ["The expansion isn't settled, since at the wavevectors that were sampled some modes change so steeply with strain that by 300 K the terms which this first-order theory leaves out are large. The mode most at fault lies at 50 cm⁻¹, with 90% of its kinetic energy on Ti, and has a Grüneisen parameter of 33.2. Taken at face value it gives a mean linear coefficient of 21.0 × 10⁻⁶/K. The numbers that follow may be far off, and aren't counted as results. The phonons are frozen waves at one special wavevector, in a supercell of 44 atoms, with the crystal pulled and pushed by up to 0.8%. The wavevectors were chosen from the lattice alone, since none of the learned potentials could guide the choice.", "At 300 K the mean linear coefficient is 21.0 × 10⁻⁶/K. The mean coefficient is 16.1 at 100 K, 19.4 at 200 K, 21.8 at 400 K, 22.2 at 500 K and 22.6 at 700 K. By 1000 K its mean length has changed by over 1.7%, beyond which this first-order theory isn't trusted. At face value, and if the crystal stays solid, it gives 22.8 at 1000 K, 22.9 at 1300 K and an average of 22.3 from 300 to 1000 K, which isn't counted as a result. The modes and the stiffness are kept as at 0 K, so above 300 K a real crystal's coefficient usually rises further than these do.", "At 300 K the coefficient is the mean Grüneisen parameter, 4.54, times the heat capacity, 2.74 J/(K cm³), over three times the bulk modulus, 198.0 GPa by Reuss's bound, all at the volume that zero-point motion gives at 0 K. The first two multiply to the thermal pressure coefficient, by which the pressure rises at fixed volume: 12.47 MPa/K. The full quasi-harmonic approximation, which lets the crystal soften as it swells, runs away by 300 K. Here the full approximation takes each frequency as a straight line in the strain. In our test on seven cubic crystals, a fifth to a third of its rise over the first-order value came from that simplification.", "The lowest third of the modes, at 138 cm⁻¹ on average and with 43% of their kinetic energy on Y, have a Grüneisen parameter of 8.93, and add 16.9 × 10⁻⁶/K to the mean coefficient. For the middle third (325 cm⁻¹, 61% on O) those are 1.52 and 2.5, and for the highest (563 cm⁻¹, 92% on O) 1.50 and 1.7. Each parameter may be off by 0.4 or more. No mode at these wavevectors has a negative Grüneisen parameter.", "Zero-point motion changes the static crystal's volume by +0.82%, and warming to 300 K by a further +1.48%, which makes 11.96 Å³ per atom. That takes the bulk modulus from the static crystal's 203.8 GPa to 187.6. The heat capacity at 300 K is 19.5 J/(K·mol of atoms) at constant volume, and 21.1 at constant pressure.", "The calculated modes' frequencies follow, in cm⁻¹ at the volume of 0 K, with each one's Grüneisen parameter under an even pressure in brackets. At X: 2 × 36 (46), 2 × 54 (15), 2 × 68 (11), 2 × 85 (7.12), 2 × 131 (4.06), 2 × 136 (2.78), 2 × 165 (2.36), 2 × 197 (2.41), 2 × 200 (2.14), 2 × 215 (1.33), 2 × 231 (1.82), 2 × 235 (0.28), 2 × 275 (2.62), 2 × 280 (1.16), 2 × 281 (2.08), 2 × 310 (1.55), 2 × 328 (0.61), 2 × 349 (2.26), 2 × 355 (1.37), 2 × 368 (1.76), 2 × 383 (1.65), 2 × 412 (1.49), 2 × 417 (1.05), 2 × 424 (2.07), 2 × 467 (1.61), 2 × 469 (1.34), 2 × 554 (1.87), 2 × 555 (1.62), 2 × 585 (1.72), 2 × 585 (1.33), 2 × 599 (1.15), 2 × 747 (1.28), 2 × 793 (1.29).", "In DFT the crystal has no imaginary mode at the wavevectors that were calculated for these numbers, at the volume that it has at rest. But in the learned potentials PET-OMAD, PET-MAD and PET-OMat, which relax the structure in place of DFT, the crystal has imaginary modes of 46i, 39i and 76i cm⁻¹ at rest or under a slight strain. None of the distortions that DFT tried, which a separate search in learned potentials chose and which were frozen in with nothing relaxed, lowers its energy by as much as 0.3 meV per atom. If it has a very soft mode after all, so few wavevectors miss what that adds. Left out are defects, melting and other changes of phase, and any anharmonicity beyond the modes' shift with strain.", "A separate calculation of its harmonic spectrum, by frozen waves, found no imaginary mode at its own wavevectors.", "The remaining notes are on the crystal's structure and ground state.", "The crystal lies 9 meV per atom above another structure of this formula, one built by analogy with a form of Nd₂Ti₂O₇, in space group P2_1."]}, "run_times": {"this_property": ["The learned potential PET-OMAD, relaxation, and quasi-harmonic phonons in supercells (22-atom unit cell): 3.0 min on 4 vCPUs (AMD EPYC).", "The learned potential PET-MAD, relaxation, and quasi-harmonic phonons in supercells (22-atom unit cell): 4.3 min on 4 vCPUs (AMD EPYC).", "The learned potential PET-OMat, relaxation, and quasi-harmonic phonons in supercells (22-atom unit cell): 3.0 min on 4 vCPUs (AMD EPYC).", "The learned potential PET-MAD, search for soft phonons and shears in small supercells, with nothing relaxed (22-atom unit cell, 3 irreducible q-points): 82 s on 4 vCPUs (AMD EPYC).", "The learned potential PET-OMat, search for soft phonons and shears in small supercells, with nothing relaxed (22-atom unit cell, 3 irreducible q-points): 61 s on 4 vCPUs (AMD EPYC).", "r²SCAN single point, 14 runs: from 10 s (22 atoms, 5×5×5 k-mesh) to 34 s (44 atoms, 36 k-points) on 4 vCPUs (AMD EPYC), summing to 3.7 min.", "r²SCAN single point, 11 runs: from 13 s (22 atoms, 6×6×6 k-mesh) to 30 s (44 atoms, 36 k-points) on 16 vCPUs (AMD EPYC), summing to 4.4 min.", "Together these used 2.3 vCPU-hours."]}}